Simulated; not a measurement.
{"material": "amorphous SiO₂/largely crystalline HfO₂ with an oxide layer of 50% La and 50% Pa", "family": "dipole layers between amorphous silica and largely crystalline hafnia", "design": {"dopant": "La", "codopant": "Pa", "share": 50}, "added_cations_1e14_per_cm2": {"La": 3.63, "Pa": 3.63}, "method": "Learned potentials made this structure. NEP89 quenched the two films, and PET-MAD relaxed them, and then, with every mass set to 25 u, melted the middle of the stack at 5000 K, held it at 3200 K for 4.5 ps, cooled it to 1400 K in 9 ps and then to 100 K, and relaxed it. r²SCAN at 500 eV (PAW, Γ point, dipole correction) then relaxed it for up to 12 steps, towards 0.12 eV/Å. Atoms tagged 0 stayed where the potentials put them, and those tagged 2 moved as one body. The undoped stacks' and crystalline oxides' values were calculated beforehand in the DFT code, with the same PAW files. A threshold shift is the vacuum step of a blank, which is the same stack with a layer of HfO₂, less this stack's.", "check_against_measurements": "This method missed its check: for six elements, differences between mean shifts were 0.32 V off, where 0.25 was allowed and predicting no change gives 0.44. That supports a large change's direction, and not its size. The other quantities are unchecked. No measured shift was compared for Pa.", "limits": "There is no silicon channel, gate metal or fixed charge, and the layer was put at the interface by hand. The potentials have no explicit long-range electrostatics. PET-MAD's energies favour large dipoles more than r²SCAN's do, so it probably exaggerates differences between layers. The slab's free faces can set its gap. The melt's height is fixed by an assumed volume for each oxide, which the added thickness mostly repeats.", "note": "This is one small glass. Its step scatters from glass to glass by 0.6 to 1.2 V, depending on the layer, so only the mean of many is a prediction. A state's shares are as the DFT code divides it among the atoms, and another division would give other shares.", "zero_of_the_shifts": "The blank only adds HfO₂ to HfO₂, which should shift nothing, yet its vacuum step lies 0.26 ± 0.05 V from that of the stack with no layer, for an unknown cause. So the zero of these shifts is unsure by about that much, and those from the blank were mostly more negative than the measured ones.", "threshold_shift_of_all_cells_V": {"mean": -0.387, "standard_error": 0.07, "cells": 128, "mean_from_the_stack_with_no_layer": -0.122}, "r2SCAN": {"vacuum_step_hafnia_less_silica_eV": -1.02, "slab_gap_eV": 2.78, "highest_filled_state_shares": {"Si": 0.02, "O": 0.95, "Hf": 0.0, "Pa": 0.0, "La": 0.02}, "lowest_empty_state_shares": {"Si": 0.0, "O": 0.12, "Hf": 0.01, "Pa": 0.87, "La": 0.0}, "threshold_shift_V": 0.399, "largest_force_left_eV_per_angstrom": 0.291, "dopants": {"La": {"effective_coordination_number": 5.76, "oxygen_bond_angstrom": 2.45, "share_of_its_oxygens_on_Si": 0.74, "share_of_its_oxygens_on_Hf": 0.42}, "Pa": {"effective_coordination_number": 6.19, "oxygen_bond_angstrom": 2.225, "share_of_its_oxygens_on_Si": 0.18, "share_of_its_oxygens_on_Hf": 0.82}}, "Si_O_Si_bridges": 39, "oxygens_on_one_Si": 18, "O_O_bonds": 0}, "structure_from_the_learned_potentials": {"cell_angstrom": [10.5, 10.5, 30.0], "elements": "Si O O Si Si O O O O Si O O O Si O Si O Si O O O O Si O Si Si Si Si O O Si O O O Si Si Si Si O O O O Si O O O Si O O O O O O O O Si O O O O O O O O O Si O Si O Si O Si O O O Hf O O Hf O Hf Hf Hf O O Hf Hf O Hf O O O Hf O Hf O O O O O Hf Hf O O Hf O Hf O O O O O O Hf Hf O O Hf O O O O O Hf O Hf O O O Hf O Hf O O O Hf Hf O O Hf O O O O Pa O O La La O O O La O Pa O O O O O O O Pa Pa O La O O", "tags": "011110101110101011011100011100110011010010000101001111111101111000100001212211212121211222211211112122212211112111122122121122222212211212112121111111111111111111111111", "positions_angstrom": [[6.169, 8.598, 8.682], [0.5, 10.323, 11.585], [9.846, 3.114, 10.044], [9.48, 10.033, 11.148], [7.36, 6.171, 12.117], [3.147, 6.063, 6.923], [7.502, 5.403, 17.713], [7.966, 6.501, 6.179], [5.41, 8.116, 10.018], [4.594, 9.609, 13.584], [2.068, 0.993, 20.919], [3.481, 0.656, 8.342], [7.268, 4.599, 12.368], [1.668, 5.991, 7.613], [4.203, 8.798, 12.215], [1.436, 3.488, 6.313], [0.648, 6.349, 17.301], [1.562, 7.163, 13.802], [7.749, 8.847, 8.873], [0.599, 6.022, 14.585], [5.163, 1.294, 10.337], [1.442, 6.987, 12.144], [9.06, 3.06, 6.659], [9.16, 4.525, 7.304], [2.323, 1.757, 8.53], [0.284, 3.682, 11.272], [4.677, 2.274, 13.632], [1.997, 6.29, 10.736], [2.502, 4.258, 5.3], [5.231, 5.897, 5.522], [8.595, 7.673, 9.66], [7.773, 6.663, 10.607], [0.892, 1.212, 9.052], [1.892, 6.64, 9.092], [4.732, 7.531, 11.358], [1.539, 0.889, 12.11], [6.396, 6.218, 6.666], [10.211, 6.134, 15.976], [6.425, 4.864, 7.604], [9.197, 1.808, 7.692], [3.332, 9.494, 14.615], [5.918, 7.503, 7.522], [6.14, 3.351, 7.027], [2.119, 2.193, 6.978], [5.834, 2.175, 8.096], [3.017, 2.728, 9.676], [3.899, 4.96, 5.95], [0.872, 8.55, 14.276], [10.445, 3.09, 5.719], [4.702, 3.563, 6.278], [5.86, 8.94, 14.258], [3.589, 6.452, 10.954], [1.298, 4.832, 10.782], [1.226, 2.447, 11.765], [3.686, 2.92, 14.75], [3.8, 1.965, 10.916], [4.116, 2.906, 12.192], [9.036, 0.628, 10.013], [7.493, 2.953, 6.144], [7.779, 0.836, 14.861], [5.741, 6.639, 12.263], [9.621, 8.528, 10.556], [2.933, 0.662, 11.348], [9.209, 6.753, 8.51], [0.376, 6.528, 6.692], [5.028, 0.92, 8.761], [8.489, 10.311, 12.363], [9.854, 1.72, 9.175], [5.696, 10.062, 8.261], [9.309, 6.097, 7.062], [1.32, 4.409, 7.673], [9.033, 1.243, 15.752], [7.356, 10.035, 22.882], [7.436, 3.35, 19.118], [2.102, 2.3, 24.647], [5.606, 3.671, 23.172], [0.127, 3.747, 18.949], [8.998, 7.215, 16.02], [3.858, 6.255, 24.275], [0.091, 0.857, 19.179], [2.106, 3.67, 23.174], [3.637, 2.552, 16.986], [9.105, 8.922, 23.175], [3.519, 6.64, 18.13], [5.608, 5.11, 24.698], [7.191, 2.066, 20.637], [0.221, 7.566, 20.595], [7.354, 7.51, 22.691], [0.358, 6.256, 24.275], [0.353, 7.508, 22.69], [9.106, 7.551, 24.648], [1.86, 6.308, 20.208], [1.499, 10.248, 15.363], [5.608, 10.36, 24.698], [8.952, 3.864, 17.854], [9.701, 4.582, 16.114], [9.073, 8.703, 21.149], [7.801, 0.452, 19.445], [2.103, 7.55, 24.65], [0.316, 8.832, 18.985], [2.105, 8.92, 23.176], [7.358, 6.256, 24.274], [3.85, 7.508, 22.691], [5.773, 8.537, 21.005], [0.356, 1.007, 24.272], [0.356, 10.034, 22.884], [0.434, 2.336, 20.546], [6.066, 2.979, 13.998], [5.714, 6.973, 15.973], [9.074, 2.876, 21.086], [0.352, 2.258, 22.688], [5.393, 0.914, 20.402], [7.635, 9.512, 17.014], [7.308, 7.412, 17.234], [7.633, 7.202, 20.627], [9.106, 10.36, 24.698], [3.849, 2.258, 22.689], [5.785, 4.374, 18.563], [0.358, 4.786, 22.885], [2.106, 10.359, 24.699], [2.067, 3.528, 20.971], [5.603, 2.301, 24.644], [2.002, 8.783, 20.995], [1.886, 10.2, 19.406], [2.109, 5.108, 24.7], [3.856, 1.007, 24.273], [9.103, 2.301, 24.644], [3.856, 4.785, 22.885], [5.604, 7.551, 24.646], [9.106, 3.672, 23.172], [9.997, 10.458, 16.258], [7.357, 1.008, 24.271], [3.855, 10.034, 22.885], [5.577, 3.373, 20.972], [8.719, 2.041, 17.129], [5.605, 8.922, 23.174], [3.742, 2.267, 20.491], [7.351, 2.26, 22.688], [3.141, 1.35, 18.681], [9.185, 9.935, 18.351], [9.107, 5.11, 24.698], [8.253, 8.047, 18.911], [7.357, 4.787, 22.882], [3.716, 9.322, 19.127], [4.184, 7.528, 20.115], [2.114, 1.446, 16.207], [4.848, 0.704, 13.365], [8.079, 2.476, 12.946], [5.173, 5.196, 14.515], [8.123, 6.994, 13.241], [9.985, 3.976, 12.614], [4.757, 10.212, 16.657], [8.165, 8.99, 14.304], [3.052, 6.754, 14.438], [1.927, 5.099, 18.531], [5.652, 8.194, 18.24], [1.642, 0.932, 13.696], [3.793, 3.816, 18.984], [5.894, 6.06, 19.912], [5.525, 2.11, 17.846], [9.857, 2.154, 14.698], [9.272, 6.13, 20.566], [3.946, 8.172, 16.454], [5.736, 0.03, 18.386], [5.008, 4.349, 16.707], [1.188, 3.379, 14.545], [2.196, 4.036, 16.763], [2.184, 9.139, 16.949]]}, "structure_after_r2SCAN": {"cell_angstrom": [10.5, 10.5, 30.0], "elements": "Si O O Si Si O O O O Si O O O Si O Si O Si O O O O Si O Si Si Si Si O O Si O O O Si Si Si Si O O O O Si O O O Si O O O O O O O O Si O O O O O O O O O Si O Si O Si O Si O O O Hf O O Hf O Hf Hf Hf O O Hf Hf O Hf O O O Hf O Hf O O O O O Hf Hf O O Hf O Hf O O O O O O Hf Hf O O Hf O O O O O Hf O Hf O O O Hf O Hf O O O Hf Hf O O Hf O O O O Pa O O La La O O O La O Pa O O O O O O O Pa Pa O La O O", "tags": "011110101110101011011100011100110011010010000101001111111101111000100001212211212121211222211211112122212211112111122122121122222212211212112121111111111111111111111111", "positions_angstrom": [[6.169, 8.598, 8.682], [0.473, 10.268, 11.564], [9.819, 3.124, 10.014], [9.435, 10.034, 11.154], [7.366, 6.298, 12.138], [3.147, 6.063, 6.923], [7.378, 5.356, 17.604], [7.966, 6.501, 6.179], [5.386, 8.118, 10.003], [4.463, 9.534, 13.526], [2.029, 0.734, 20.665], [3.481, 0.656, 8.342], [7.235, 4.805, 12.745], [1.668, 5.991, 7.613], [4.077, 8.742, 12.161], [1.436, 3.488, 6.313], [0.033, 5.724, 17.274], [1.404, 7.158, 13.785], [7.749, 8.847, 8.873], [0.49, 5.959, 14.543], [5.156, 1.314, 10.33], [1.404, 6.956, 12.126], [9.06, 3.06, 6.659], [9.16, 4.525, 7.304], [2.323, 1.757, 8.53], [0.264, 3.673, 11.24], [4.65, 2.123, 13.526], [1.981, 6.264, 10.728], [2.502, 4.258, 5.3], [5.231, 5.897, 5.522], [8.553, 7.637, 9.668], [7.731, 6.539, 10.544], [0.892, 1.212, 9.052], [1.892, 6.64, 9.092], [4.689, 7.51, 11.317], [1.524, 0.842, 12.039], [6.396, 6.218, 6.666], [9.875, 5.894, 15.742], [6.425, 4.864, 7.604], [9.197, 1.808, 7.692], [3.198, 9.479, 14.546], [5.918, 7.503, 7.522], [6.14, 3.351, 7.027], [2.119, 2.193, 6.978], [5.834, 2.175, 8.096], [3.013, 2.766, 9.636], [3.899, 4.96, 5.95], [0.697, 8.543, 14.22], [10.445, 3.09, 5.719], [4.702, 3.563, 6.278], [5.643, 8.854, 14.345], [3.581, 6.387, 10.95], [1.31, 4.795, 10.763], [1.155, 2.402, 11.742], [3.706, 2.691, 14.696], [3.762, 1.957, 10.857], [4.024, 2.865, 12.169], [9.042, 0.606, 9.984], [7.493, 2.953, 6.144], [7.75, 0.956, 14.922], [5.743, 6.716, 12.25], [9.513, 8.501, 10.625], [2.879, 0.644, 11.2], [9.209, 6.753, 8.51], [0.376, 6.528, 6.692], [5.028, 0.92, 8.761], [8.471, 10.434, 12.369], [9.854, 1.72, 9.175], [5.696, 10.062, 8.261], [9.309, 6.097, 7.062], [1.32, 4.409, 7.673], [9.07, 1.236, 15.779], [7.293, 9.763, 22.668], [7.526, 3.348, 18.997], [2.039, 2.027, 24.434], [5.543, 3.399, 22.958], [0.191, 3.488, 18.791], [8.822, 7.124, 15.816], [3.795, 5.982, 24.061], [0.022, 0.56, 19.025], [2.043, 3.398, 22.961], [3.68, 2.363, 16.861], [9.042, 8.649, 22.961], [3.27, 6.559, 17.949], [5.546, 4.837, 24.484], [7.168, 1.94, 20.393], [0.131, 7.287, 20.384], [7.291, 7.237, 22.477], [0.295, 5.984, 24.061], [0.29, 7.236, 22.476], [9.043, 7.279, 24.434], [1.831, 6.037, 20.072], [1.386, 10.234, 15.309], [5.544, 10.087, 24.484], [9.006, 3.984, 17.736], [9.223, 4.406, 15.672], [9.008, 8.418, 20.933], [7.729, 0.326, 19.249], [2.04, 7.277, 24.436], [0.213, 8.518, 18.766], [2.042, 8.648, 22.962], [7.294, 5.984, 24.06], [3.788, 7.236, 22.478], [5.67, 8.266, 20.799], [0.293, 0.735, 24.059], [0.293, 9.762, 22.67], [0.393, 2.078, 20.34], [6.051, 2.808, 13.821], [5.613, 6.752, 15.756], [9.042, 2.652, 20.905], [0.289, 1.986, 22.474], [5.356, 0.696, 20.311], [7.52, 9.376, 16.878], [7.136, 7.27, 17.031], [7.497, 6.932, 20.412], [9.043, 10.087, 24.484], [3.786, 1.986, 22.475], [5.769, 4.159, 18.425], [0.294, 4.513, 22.671], [2.043, 10.086, 24.485], [2.03, 3.267, 20.791], [5.54, 2.029, 24.43], [1.936, 8.501, 20.76], [1.821, 9.939, 19.133], [2.046, 4.836, 24.486], [3.793, 0.735, 24.059], [9.04, 2.029, 24.43], [3.793, 4.512, 22.671], [5.54, 7.278, 24.432], [9.043, 3.4, 22.958], [9.886, 10.341, 16.247], [7.294, 0.735, 24.057], [3.792, 9.762, 22.671], [5.516, 3.196, 20.736], [8.876, 2.123, 17.085], [5.542, 8.65, 22.96], [3.697, 2.027, 20.287], [7.288, 1.988, 22.474], [3.165, 1.101, 18.497], [9.081, 9.699, 18.246], [9.044, 4.837, 24.484], [7.985, 7.916, 18.769], [7.294, 4.514, 22.668], [3.722, 9.162, 19.12], [3.981, 7.312, 20.016], [1.972, 1.43, 16.148], [4.809, 0.577, 13.193], [8.167, 2.483, 13.026], [5.283, 5.011, 14.332], [8.229, 7.306, 13.006], [9.96, 3.999, 12.569], [4.613, 10.275, 16.589], [8.06, 9.107, 14.318], [2.888, 6.834, 14.487], [1.872, 4.877, 18.35], [5.43, 8.066, 17.886], [1.741, 0.866, 13.607], [3.701, 3.628, 18.772], [5.705, 5.891, 19.724], [5.55, 1.99, 17.942], [10.016, 1.874, 14.621], [9.174, 5.883, 20.203], [3.896, 8.09, 16.229], [5.629, -0.151, 18.317], [5.058, 4.074, 16.554], [1.255, 3.238, 14.464], [2.244, 3.945, 16.567], [2.124, 9.142, 16.894]]}, "run_times": ["melt and quench of 2 cells with the learned potential PET-MAD, 64 runs (168 atoms): 1,933 to 6,230 s each on 4 vCPUs (AMD EPYC, Intel Xeon).", "r²SCAN relaxation, 128 runs (168 atoms): 371 to 2,107 s each on 16 vCPUs (AMD EPYC, Intel Xeon).", "HSE06 single point, 4 runs (168 atoms): 621 to 896 s each on 16 vCPUs (AMD EPYC, Intel Xeon)."]}